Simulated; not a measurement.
{"formula": "Ag2Al2SeS3", "space_group": "C2", "property": "self-trapping of a carrier as a small polaron", "of": {"carrier": "hole"}, "method": {"name": "r²SCAN supercell at one k-point, searched from several distortions in PBEsol, with the carrier's self-interaction avoided by taking its energy from an orbital of the distorted, neutral cell and its forces from a run with a twentieth of it", "program": "VASP 6.6.1, with our DFT code for the permittivities", "known_error": "In 34 cases in oxides and halides, of which only three were free holes, it agreed with measurement on whether a carrier traps itself."}, "notes": ["A starting distortion around a single atom was calculated for Ag, S and Se, and for no other element.", "Only a few of the crystal's bonds and sites were distorted, so a trap elsewhere isn't ruled out.", "The remaining notes are on the crystal's structure and ground state.", "r²SCAN puts Cu's and Ag's filled d levels too high, so such a compound's gap is typically 0.6 to 1.1 eV too narrow, and can close."], "structure": {"cell": {"a": 11.923, "b": 5.751, "c": 5.847, "beta": 118.53}, "sites": [["Ag", "4c", 0.1339, 0, 0.871], ["Al", "4c", 0.127, 0.5177, 0.3822], ["Se", "2a", 0, 0.2957, 0], ["S", "2b", 0, 0.7198, 0.5], ["S", "4c", 0.2508, 0.267, 0.7026]], "relaxed_in": "r²SCAN", "starting_structure": "a calculated one from the Open Quantum Materials Database"}, "values": {"trapping_energy_eV": 0.0}, "ground_state": {"method": "r²SCAN", "program": "our DFT code", "energy_above_hull_meV_per_atom": 3, "magnetic_order": "none"}, "notes_on_the_results": {"notes": ["The supercell has 48 atoms, and its images lie 10.5 Å apart. In that cell, at one mean-value k-point, away from Γ, VASP relaxed seven starting distortions with PBEsol, in which none bound the hole, and then the likeliest of them with r²SCAN. In r²SCAN, at that k-point, the undistorted cell's highest filled orbital is 49% on Ag, 38% on S and 13% on Se, counting only what lies within spheres about the atoms.", "No self-trapped hole was found. From the likeliest starting structure it spread too far to count as localised in both functionals, even when the forces that it exerts on the atoms were artificially increased. So the trapping energy is given as 0. A large polaron, wider than the cell, isn't ruled out."]}, "run_times": {"this_property": ["Our DFT code, r²SCAN single point (8 atoms, 60 k-points): 9 s on 4 vCPUs (AMD EPYC).", "Our DFT code, r²SCAN DFPT Γ-point phonons, permittivity and Born charges with their ground state (8 atoms, 96 k-points, further k-points of its own for the field's response): 37 s on 16 vCPUs (AMD EPYC).", "pydefect, finite-size charge corrections, 2 runs: 2 s each on 4 vCPUs (AMD EPYC)."]}}